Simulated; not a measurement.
{"formula": "HfZrO4", "space_group": "Cmmm", "property": "point defect", "of": {"defect": "As on Zr's site"}, "method": {"name": "HSE06 supercell at one k-point, with the atoms relaxed from where r²SCAN left them after a search in PBEsol, and corrected for its size, with r²SCAN's changes of energy in a larger supercell of 144 atoms", "program": "VASP 6.6.1, with our DFT code for the band gap and the permittivities, and pydefect 0.10.1 for the correction", "known_error": "Twenty donors' levels were 0.13 eV from measured ones on average, but the eight deeper than 0.1 eV were 0.3 off and the worst 1.2; those tests had no larger supercell and no relaxation in the hybrid. This method failed a later check on impurities of many sorts, though it would have passed without the cases in Ge. It missed 11 of 52 measured levels, and we allowed at most a fifth. With each missed one put at a band edge, it was off by 17% of the gap on average, and a guess of mid-gap by 24%. That leaves out 54 more, which it hadn't settled or hadn't been run for. Of the 33 in hosts other than Ge it missed 2, and was off by 9%, against that guess's 24%."}, "notes": ["Charges from +1 to −1 were calculated, in a supercell of 72 atoms whose images lie 9.7 Å apart. There, at one mean-value k-point, away from Γ, VASP relaxed twelve defect structures with PBEsol, and then, with r²SCAN, the best at each charge that the defect held. A relaxation stops, often at its first step in the second functional, once it is predicted to gain under 4 meV more in the first or 8 meV in the second, and that gain is counted. One that runs out of steps may have up to 50 meV left. The size correction (after Kumagai and Oba) uses a static permittivity of 27 to 32 by axis.", "Only the nearest neighbours are listed, so longer bonds may be left out.", "The remaining notes are on the crystal's structure and ground state.", "The gap in r²SCAN is typically 20 to 30% too narrow, by our tests."], "caution": "Some of these results are doubtful; see the notes after them.", "values": {"host_band_gap_eV": 5.31, "stable_charges": [1, -1], "transition_levels": [{"charges": "+1/-1", "above_valence_band_eV": 2.7, "below_conduction_band_eV": 2.61}]}, "structure": {"cell": {"a": 6.856, "b": 6.871, "c": 3.238}, "sites": [["Hf", "2a", 0, 0, 0], ["Zr", "2c", 0.5, 0, 0.5], ["O", "4g", 0.3043, 0, 0], ["O", "4j", 0, 0.1935, 0.5]], "relaxed_in": "r²SCAN", "starting_structure": "a calculated one from the Materials Project"}, "ground_state": {"method": "r²SCAN", "program": "our DFT code", "energy_above_hull_meV_per_atom": 52, "magnetic_order": "none"}, "notes_on_the_results": {"notes": ["VASP then relaxed the perfect cell and three of the defect's structures in HSE06, on the same lattice. The perfect cell's atoms moved by up to 0.01 Å, which gained 0.01 eV, and the defect's structures were given the same moves beforehand. The valence-band top is the perfect cell's highest level, moved by r²SCAN's step from its k-point to the true top. The gap of 5.31 eV is HSE06's by our DFT code on r²SCAN's structure, plus the 0.01 eV by which relaxing widened it at the cell's k-point. These values leave out spin–orbit coupling, which hardly changes the ground state's gap.", "With r²SCAN, VASP also relaxed the states that are stable or nearly so in a larger supercell, of 144 atoms whose images lie 13.7 Å apart, and corrected them likewise. That changed their energies by 0.00 eV at +1, +0.01 eV at 0 and −0.03 eV at −1. HSE06 wasn't run in that cell, and its energies at those charges are given the same changes.", "As the Fermi level rises through the gap, the defect's charge goes from +1 to −1. (+1/−1) lies 2.70 eV above the valence-band top and 2.61 eV below the conduction-band bottom. It takes more than one electron at once (negative U), and there the charge 0 lies 0.66 eV higher.", "Counting from the valence-band top, the study from r²SCAN's energies, in HSE06's gap of 5.30 eV on r²SCAN's structure, has (+1/−1) at 2.69 eV.", "At a charge of +1, it has 6 O at 1.87 to 1.93 Å, where Zr had 6 O at 2.10 Å. At a charge of −1, it has 3 O at 1.90 to 1.96 Å, where Zr had 6 O at 2.10 Å (of which 3 O are now 2.39 to 2.45 Å away).", "The defect's own relaxation in HSE06 gained 0.01 eV at +1, 0.01 eV at 0 and 0.10 eV at −1.", "HSE06 often makes so wide a gap too narrow, by a few tenths of an eV or, in the widest, by over 2 eV, so levels may lie further from one edge or both than is given, and one just inside the true gap may be missed.", "The functionals r²SCAN, HSE06 and DD-RSH-CAM agree that this defect can turn positive (a donor level) or negative (an acceptor level), and that it is stable at a charge of +1 and −1. A level counts here however deep it is, and needn't dope the crystal. The one level that can be compared is (+1/−1): r²SCAN, HSE06 and DD-RSH-CAM put it 51%, 51% and 53% of the way up their gaps, and differ by 2% of the gap. These results aren't independent: each hybrid starts from r²SCAN's structures and spins and tries no other charge, and r²SCAN takes HSE06's band edges.", "Across a series of dopants on Zr's site in this crystal, r²SCAN, HSE06 and DD-RSH-CAM agree on the trend of the levels that all three give as values. Among 10 dopants, 11 pairs of those levels have the same charges and lie at least 5% of the gap apart in some functional, and all three put 11 of these pairs in the same order. That leaves out any level that one of them doesn't settle, on which they may agree less. On whether a dopant can turn positive, negative, both or neither anywhere in the gap, they agree for 6 of the 8 whose stable charges all three give.", "The remaining notes are on the crystal's structure and ground state.", "Another structure of this formula, one from the Materials Project in space group I4_1md, lies 15 meV per atom below the crystal."]}, "run_times": {"this_property": ["Our DFT code, r²SCAN single point (6 atoms, 128 k-points): 6 s on 4 vCPUs (AMD EPYC).", "Our DFT code, HSE06 single point (6 atoms, 64 k-points): 6 s on 16 vCPUs (AMD EPYC).", "Our DFT code, r²SCAN single point with band energies (6 atoms, 216 k-points, bands at 4 k-points): 4 s on 4 vCPUs (AMD EPYC).", "Our DFT code, r²SCAN DFPT Γ-point phonons, permittivity and Born charges with their ground state (6 atoms, 128 k-points, further k-points of its own for the field's response): 28 s on 4 vCPUs (AMD EPYC).", "pydefect, finite-size charge corrections, 15 runs: 2 to 3 s each on 4 vCPUs, summing to 35 s.", "Its runs, timed or not, include those on the perfect crystal, and the semilocal search for the defect's structures."]}}